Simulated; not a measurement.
{"formula": "YOCl", "space_group": "R-3m", "property": "dielectric response", "method": {"name": "r²SCAN perturbation theory for the field, and r²SCAN+rVV10 finite displacements for the vibrations, at 0 K", "program": "dft", "known_error": "In our tests against measurements, in r²SCAN, electronic permittivities of main-group and closed-shell compounds were typically 4% too high (65 crystals), and static ones under 20 were 4% off (85, mostly measured at room temperature)."}, "notes": ["The indices and the reflectance, at normal incidence, hold well below the gap and above the vibrations, and the polarisability is by Clausius and Mossotti's relation. A single permittivity is a mean over directions, and the single index and the reflectance follow from the mean electronic permittivity. The principal indices are listed lowest first, and the birefringence is their spread.", "Tensors have x along a and y in the plane of a and b, and a Born tensor is that of the atom at its site's listed position, with a row for each direction of the field.", "The listed frequencies are harmonic, at Γ and transverse, with each degenerate set given once. Stability away from Γ wasn't calculated.", "The remaining notes are on the crystal's structure and ground state.", "The gap in r²SCAN+rVV10 is typically 20 to 30% too narrow, by our tests."], "values": {"static_permittivity": 7.54, "electronic_permittivity": 3.38, "ionic_permittivity": 4.16, "refractive_index": 1.84, "principal_refractive_indices": [1.769, 1.871, 1.871], "birefringence": 0.102, "reflectance_below_the_gap": 0.087, "electronic_polarisability_Å3_per_formula_unit": 6.08, "static_permittivity_tensor": [[8.95, 0, 0], [0, 8.95, 0], [0, 0, 4.73]], "electronic_permittivity_tensor": [[3.5, 0, 0], [0, 3.5, 0], [0, 0, 3.13]], "born_charges_e": [{"site": "Y", "mean": 3.4, "tensor": [[3.73, 0, 0], [0, 3.73, 0], [0, 0, 2.75]]}, {"site": "O", "mean": -2.3, "tensor": [[-2.54, 0, 0], [0, -2.54, 0], [0, 0, -1.81]]}, {"site": "Cl", "mean": -1.1, "tensor": [[-1.18, 0, 0], [0, -1.18, 0], [0, 0, -0.94]]}], "infrared_active_frequencies_cm-1": [175, 245, 387, 511], "permittivity_that_each_adds": [1.69, 0.24, 1.94, 0.29], "other_optical_frequencies_cm-1": [107, 171, 183, 308, 447, 476], "highest_polar_longitudinal_frequency_cm-1": 580}, "structure": {"cell": {"a": 3.782, "c": 27.903}, "sites": [["Y", "6c", 0, 0, 0.2178], ["O", "6c", 0, 0, 0.1364], ["Cl", "6c", 0, 0, 0.387]], "relaxed_in": "r²SCAN+rVV10", "starting_structure": "a calculated one from the Materials Project"}, "ground_state": {"method": "r²SCAN+rVV10", "program": "dft", "energy_above_hull_meV_per_atom": 0, "magnetic_order": "none"}, "notes_on_the_results": {"notes": ["Of the 4.16 that the ions add to the mean permittivity, 1.94 comes from the vibration at 387 cm⁻¹ (kinetic energy 87% O and 12% Y) and 1.69 from that at 175 cm⁻¹ (74% Cl and 25% Y). The polar vibrations' mean frequency, weighted by what each adds and taken over inverse squares, is 238 cm⁻¹.", "The lowest optical vibration's kinetic energy is 53% Y and 44% Cl, and the highest one's 87% O and 12% Y.", "The structure's symmetry forbids piezoelectricity."]}, "run_times": {"this_property": ["r²SCAN+rVV10 finite-difference Γ-point phonons with their ground state (6 atoms, 100 k-points): 12 s on 16 vCPUs (AMD EPYC).", "r²SCAN DFPT permittivity and Born charges with their ground state (6 atoms, 100 k-points, further k-points of its own for the field's response): 20 s on 4 vCPUs (AMD EPYC).", "Together these used 4.5 vCPU-minutes."]}}